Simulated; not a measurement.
{"title": "Electromigration: the electrons' wind on Cu as it jumps into a vacancy of CuAl", "method": "Plane-wave PAW DFT, at 570 eV with a Fermi–Dirac smearing of 0.1 eV and no spin–orbit coupling, in a cell of 100 sites at the cold lattice. r²SCAN relaxed this named jump's ends, from shaken starts, and its path, by a nudged elastic band of five images that also tried three routes to the side, and searched its start and top for lower electronic states. Other routes through the crystal weren't searched here. On a spline through that band, and with no further relaxation, 11 images gave self-consistent Hamiltonians on 4×4×4 k-points, which the program projected on s, p and d orbitals on 2×2×2. The highest energy is that of a parabola through the top three. The wind is from our own script, and not from that program. It sets each Hamiltonian into the infinite crystal, solves for the scattered waves at the Fermi level (broadened by 0.06 eV) to all orders, fills them as a current would with one relaxation time for all, and sums their work on the atom and its yielding neighbours. Between images it interpolates the Hamiltonians by a cubic, and takes more points of that wherever the force peaks. PBEsol, RPBE and LAK take the same path, scaled to each one's own volume of the crystal, and start from the same spin state. This is a jump in the bulk, whereas atoms in a thin line mostly move along its boundaries and faces. LAK's energies aren't given.", "our tests": "From cells of 64 sites to ones of 108 or 125, r²SCAN's K changed by 1 to 11% for the own atoms of Al, Cu and Mo, by 9 µΩ·cm (over half of a value near zero) for Rh's, and by 40% for Ni in NiAl. From about 100 sites to twice as many, it changed by 7% for that jump and by 4% for one of Al in CuAl2. Twice as many images changed it by 2% or less for Mn in Cu and Nb in Al3Nb, by 3 and 12 µΩ·cm (17% and nearly all, of values near zero) for Ir in IrAl and Rh in RhSi, and by 6 to 48% for Co in Cu, Rh, Ir, W and Co2Si, whose electronic state seems to switch on the way. A band of 11 images changed it by at most 5% in five crooked jumps, and twice the broadening raised Mo's by 11%. On unrelaxed jumps in PBEsol, a rough second route through the program's own linear response gave the force at the top within about 15% in Cu and Al and 35% in Mo. The single relaxation time is untested, and matters most where electrons and holes nearly cancel.", "lab check": "This method missed its lab check. Against 14 firmly measured effective charges times resistivities, nearly all in noble or simple metals, the main method had the wrong sign in 1 (sodium, whose cold cell distorted), and erred by a factor of 1.7 on average, with a wrong sign counted as tenfold. Against 14 less certain ones it had the wrong sign in 4, and the factor was 3.3. In transition metals its sign was wrong in 3 of 4. Most measurements include the direct force, and laboratories differ severalfold. We found none for Ru, Mo, Rh, Ir, W or a compound.", "host": {"formula": "CuAl", "structure": "space group C2/m", "space group": "C2/m (12)", "a, b and c in r²SCAN, Å": [11.977, 4.065, 6.856], "α, β and γ, degrees": [90.0, 124.9, 90.0]}, "jump": {"sites": "from the Cu site 4i (number 1) to the Cu site 4i (number 2)", "length, Å": 2.63, "in units of a, b and c": [-0.15, 0.0, -0.47], "its path, in r²SCAN": "With its copies this jump leads only among a few sites, so it carries no matter by itself."}, "result": {"about": "K is the current's work over the whole jump, divided by the jump's length, the charge e and the current density. It's negative where the atom is pushed along the electrons' flow, towards the anode, and K over the metal's resistivity is the wind's part of this jump's effective charge Z*. The field's direct force isn't in it. An element's measured Z* combines all the jumps that carry it through the crystal, and a solute's also has the flow of vacancies around it.", "the wind's coefficient K, in µΩ·cm, for a current along the jump": {"r²SCAN": -88, "PBEsol": -87, "RPBE": -80, "LAK": -84}, "K with the Fermi level 0.05 eV lower and higher, in r²SCAN": [-89, -86], "direction": "As calculated, with the current along the jump, the wind pushes it along the electrons' flow in each method, and their range is 9% of their mean.", "the size of its mean force at 10 MA/cm², in r²SCAN, eV/µm": 0.088, "the highest energy over the start, with no current, eV": {"r²SCAN": 1.06, "PBEsol": 0.92, "RPBE": 0.83}, "rates": {"about": "The common logarithm of (kT/h) exp(−E/kT), per second, for this jump once the vacancy is there, with the highest energy as E. The prefactor is assumed, so it may be a power of ten or two off. In our tests, larger cells changed such barriers by up to 7%, or by up to about 2.5 powers of ten at 105 °C.", "105 °C": {"r²SCAN": -1.2, "PBEsol": 0.6, "RPBE": 1.8}, "400 °C": {"r²SCAN": 5.2, "PBEsol": 6.3, "RPBE": 6.9}}, "the highest energy over the end, for the jump back, eV": {"r²SCAN": 0.86, "PBEsol": 0.79, "RPBE": 0.69}}, "along the path, in r²SCAN": {"the atom's progress along the jump at each image, Å": [-0.02, 0.18, 0.41, 0.69, 0.99, 1.3, 1.6, 1.91, 2.2, 2.44, 2.66], "energy at each image, eV": [0.0, 0.11, 0.37, 0.69, 0.94, 1.06, 0.99, 0.77, 0.49, 0.28, 0.2], "K in each stretch between images, µΩ·cm": [31, 9, -56, -145, -205, -196, -132, -58, -8, 7], "its nearest atoms in r²SCAN, Å": {"at the start": ["1 Al at 2.38", "1 Al at 2.42", "2 Al at 2.50", "1 Cu at 2.52", "2 Cu at 2.60", "2 Al at 2.62", "1 Al at 2.75"], "at the top": ["1 Al at 2.33", "2 Al at 2.36", "1 Cu at 2.49", "2 Cu at 2.67", "2 Cu at 2.72"]}, "the whole defect's resistivity, µΩ·cm per at.%": {"by our script, with Ziman's formula, along the jump": {"at the start": 3.01, "at the middle image": 9.67}, "at the start, as a mean over directions": {"by that formula": 2.98, "by the program's own solver, in r²SCAN": 2.88}}}, "series": ["The electrons' wind on the host atoms in conductors for wiring"], "structures, in r²SCAN": {"crystal": {"primitive vectors, Å": [[0.0, -4.0646, 0.0], [-5.9887, 2.0323, 0.0005], [-2.067, 2.0323, -5.6235]], "atoms, Å": ["Al -4.0278 0 -2.8115", "Al -2.0112 -2.0323 -3.0278", "Al -6.0445 2.0323 -2.5952", "Al -1.4504 -2.0323 -0.0246", "Al -6.6052 2.0323 -5.5984", "Cu 0 0 0", "Cu -5.9096 0 -4.2724", "Cu -2.146 0 -1.3506", "Cu -3.792 -2.0323 -1.2823", "Cu -4.2636 2.0323 -4.3407"], "supercell, in primitive vectors": [[-2, 0, 1], [3, 0, 1], [1, 2, 0]]}, "the jump's two sites, Å": [[-5.9096, 0.0, -4.2724], [-5.859, -0.0, -6.9058]], "the atom and its nearest at the start, from its first site": ["Cu -0.016 -0.001 0.018", "Al 1.878 0 1.455", "Al -2.099 -0.001 1.248", "Al -0.649 -1.947 -1.422", "Al -0.647 1.946 -1.422", "Cu -2.142 0 -1.339", "Cu 1.627 -2.017 -0.1", "Cu 1.628 2.017 -0.099", "Al -0.139 -2.022 1.674", "Al -0.139 2.026 1.673", "Al 2.317 0 -1.43", "Cu 1.701 -2.051 -2.712", "Cu 1.702 2.052 -2.712", "Cu -0.003 -4.043 -0.018", "Cu -0.003 4.043 -0.019", "Cu -2.229 -2.033 2.925", "Cu -2.228 2.033 2.924", "Cu 2.114 2.035 2.993", "Cu 2.116 -2.035 2.995"], "the atom and its nearest at the top, from its first site": ["Cu 0.359 0 -1.328", "Al 2.691 -0.001 -1.332", "Al -0.765 -2.079 -1.319", "Al -0.766 2.079 -1.323", "Cu -2.131 0 -1.347", "Cu 1.619 -2.009 -0.106", "Cu 1.62 2.009 -0.106", "Cu 1.677 1.98 -2.646", "Cu 1.678 -1.981 -2.645", "Al 1.65 0 1.372", "Al 1.764 -0.003 -4.284", "Al -1.924 0 1.193", "Al -0.172 -1.998 -4.138", "Al -0.17 2.001 -4.142", "Al -2.18 0.003 -3.908", "Al -0.132 -2.113 1.699", "Al -0.133 2.115 1.698", "Cu 3.893 2.09 -1.357", "Cu 3.893 -2.09 -1.355", "Cu 0.052 -4.056 -2.641", "Cu 0.051 4.056 -2.641"]}, "run_times": ["r²SCAN relaxation of the perfect crystal (10 atoms): 43 s on 8 vCPUs (AMD EPYC).", "r²SCAN relaxations and nudged elastic band in the DFT code (99 atoms): 3,490 s on 16 vCPUs (AMD EPYC).", "r²SCAN single points along a jump, with their models in local orbitals, in the DFT code (99 atoms): 1,791 s on 32 vCPUs (AMD EPYC).", "PBEsol stresses of the perfect crystal, for its volume, in the DFT code (10 atoms): 108 s on 8 vCPUs (AMD EPYC).", "PBEsol single points along a jump, with their models in local orbitals, in the DFT code (99 atoms): 1,832 s on 32 vCPUs (Intel Xeon).", "RPBE stresses of the perfect crystal, for its volume, in the DFT code (10 atoms): 80 s on 8 vCPUs (AMD EPYC).", "RPBE single points along a jump, with their models in local orbitals, in the DFT code (99 atoms): 2,183 s on 32 vCPUs (AMD EPYC).", "LAK stresses of the perfect crystal, for its volume, in the DFT code (10 atoms): 170 s on 8 vCPUs (AMD EPYC).", "LAK single points along a jump, with their models in local orbitals, in the DFT code (99 atoms): 1,507 s on 32 vCPUs (AMD EPYC).", "r²SCAN residual resistivity in the DFT code (99 atoms): 296 s on 16 vCPUs (AMD EPYC)."]}